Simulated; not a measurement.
{"formula": "CsRbGd2Te4", "space_group": "P-6m2", "property": "magnetic ordering temperature, exchange couplings and magnons", "method": {"name": "r²SCAN+rVV10 fit to collinear orders' energies, with a classical Monte Carlo", "program": "The DFT code and UppASD 6.0.2", "known_error": "Our tests had too few crystals with such spins to give its error."}, "notes": ["These values belong to the calculated collinear order, which may well not be the real one, and another order would have others.", "The couplings are from the energies of collinear orders, with the relaxed crystal held. 13 runs were made, in cells of up to 32 atoms. The k-meshes have 9 to 50 points.", "The model leaves out anisotropy, which can hold a collinear order against a small gain.", "The Curie–Weiss temperature is much rougher than an ordering temperature, and can have the wrong sign where couplings compete.", "A coupling's neighbours are the number of such pairs that an atom of its first site has, on average.", "With the same couplings, quantum spins S would have mean-field and Curie–Weiss temperatures (S + 1)/S times as large as these classical ones.", "The model leaves out the spins' dipolar energy, which matters where they order at a few kelvin.", "The values leave out spin–orbit coupling.", "The remaining notes are on the crystal's structure and ground state.", "The gap in r²SCAN+rVV10 is typically 20 to 30% too narrow, by our tests.", "With spin–orbit coupling a gap in r²SCAN+rVV10 is usually too narrow, so it needn't be nearer the real one than the gap without.", "r²SCAN+rVV10 can choose the wrong magnetic order, or give one to a crystal that really has none."], "caution": "Some of these results are doubtful; see the notes after them.", "values": {"neel_temperature_K": null, "mean_field_temperature_K": null, "curie_weiss_temperature_K": -8.5, "model_keeps_the_order": false, "magnon_bandwidth_meV": null, "mean_spins_with_what_they_induce_μB": {"Gd": 7.0}, "chief_couplings": [{"pair": "Gd–Gd", "distance_Å": 4.53, "neighbours": 6, "spins": "67% opposed", "J_meV": -0.31}, {"pair": "Gd–Gd", "distance_Å": 7.84, "neighbours": 6, "spins": "67% opposed", "J_meV": 0.01}, {"pair": "Gd–Gd", "distance_Å": 8.45, "neighbours": 1, "spins": "opposed", "J_meV": -0.03}, {"pair": "Gd–Gd", "distance_Å": 8.87, "neighbours": 1, "spins": "opposed", "J_meV": -0.02}, {"pair": "Gd–Gd", "distance_Å": 9.05, "neighbours": 6, "spins": "parallel", "J_meV": -0.06}]}, "structure": {"cell": {"a": 4.526, "c": 17.317}, "sites": [["Cs", "1a", 0, 0, 0], ["Rb", "1d", "1/3", "2/3", 0.5], ["Gd", "2i", "2/3", "1/3", 0.256], ["Te", "2g", 0, 0, 0.355], ["Te", "2h", "1/3", "2/3", 0.157]], "relaxed_in": "r²SCAN+rVV10", "starting_structure": "a calculated one from the Open Quantum Materials Database"}, "ground_state": {"method": "r²SCAN+rVV10", "program": "dft", "energy_above_hull_meV_per_atom": 1, "magnetic_order": "antiferromagnetic"}, "notes_on_the_results": {"notes": ["They are fitted to E = −Σ J e·e over pairs of unit vectors, so a positive J favours parallel spins. There are 5 couplings, out to 9.1 Å, which take in those of longer bonds. The fit misses the energies by 0.01 meV per spin, where those energies span 1.5 meV per spin. One of the orders lies 0.23 meV per spin below the calculated order.", "All of one atom's couplings add up to: Gd +0.32 meV. In such a sum each counts as positive where it favours this order. In the model, parallel spins lie 1.3 meV per spin above this order, with the structure held.", "Cooled in UppASD, the model ends in a spiral or canted state, 0.46 meV per spin below this order. That gain is 74.6% of the cooled state's energy. In that state the Gd–Gd pairs at 4.53 Å that are parallel in this order have a mean cosine of −0.50, and the Gd–Gd pairs at 4.53 Å that are opposed in this order have a mean cosine of −0.50.", "In a classical Monte Carlo (UppASD) the cooled state orders at 2.5 K, against 4.8 K in mean field. Since that state isn't the collinear order that was calculated, neither of its temperatures is given as a value. In one direction its order has next to no stiffness, since its layers or chains are hardly coupled or since couplings cancel, and a lone layer or chain of such spins never quite orders. So the Monte Carlo's figure is only an estimate: the temperature at which the order spreads across the finite sample that was simulated, or across one of its layers. Whether and where the real crystal orders would depend on its anisotropy and on quantum fluctuations, which are left out."]}, "run_times": {"this_property": ["r²SCAN+rVV10 single point, 7 runs (spin-polarised): from 32 s (8 atoms, 50 k-points) to 68 s (16 atoms, 15 k-points) on 4 vCPUs (Intel Xeon), summing to 6.0 min.", "r²SCAN+rVV10 single point, 6 runs (32 atoms, spin-polarised): from 29 s (9 k-points) to 43 s (15 k-points) on 16 vCPUs (Intel Xeon), summing to 3.6 min.", "UppASD, classical Heisenberg Monte Carlo temperature scan with the model's ground state (4 spins and 40 couplings per cell, supercells of some thousands of spins): 32 s on 16 vCPUs (Intel Xeon).", "Together these used 90 vCPU-minutes."]}}